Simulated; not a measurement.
{"material": "amorphous Hf₁O₁.₂₂N₀.₅₂ on monolayer MoS₂", "family": "amorphous insulators on monolayer channels", "design": {"channel": "MoS2", "host": "Hf", "guest": null, "share": 0.3, "nitrogen": 0.3}, "what": "one periodic stack of amorphous Hf₁O₁.₂₂N₀.₅₂ and monolayer MoS₂, with two interfaces", "formula": "Hf41Mo12H8N22O53S24", "method": "A stack is periodic, with one perfect trigonal prismatic sheet of 12 formula units between the two faces of a film of the insulator. The film was melted and quenched alone by the learned potential PET-MAD, with every mass set to 25 u, and four hydrogens on each face, which extra anions balance (two H₂O in an oxide). Restraints kept it within 21 Å, the anions apart, and each hydrogen on an anion near its face. That potential, with D3's dispersion, laid the sheet on the film and set the stack's height. Then r²SCAN+rVV10 relaxed its atoms for up to about eight steps at Γ, and r²SCAN at one other k-point lined up the sheet and the film's middle by the potentials at their atoms. The insulator's edges are medians over 6 cells of the glass alone, which PET-MAD quenched and r²SCAN relaxed. They are from PBE0 with 1/ε∞ of exact exchange, in one snapshot of PET-MAD's zero-point and 300 K vibrations. The sheet is cut from the 2H crystal, as r²SCAN+rVV10 relaxes that. Its edges are the free sheet's in HSE06, each moved as spin–orbit coupling moves r²SCAN's. The code is our DFT code, but for the crystal, the spin–orbit shifts and the glass's ε∞, which are VASP's.", "check_against_measurements": {"summary": "This method failed its check, against 20 barriers for holes by photoemission on MoS₂ and WS₂ of one or more layers. A change of insulator was 1.31 eV off (root mean square), where 0.5 was allowed and predicting no change gives 1.28. The values were 1.0 eV off, and the worst, one each of TiO₂ and ZnO, 2.5 eV. Three changes of channel on silica were 0.95 eV off, against 0.57. Six conduction edges by internal photoemission were from 0.4 eV too low to 1.4 eV too high. These figures are from before hydrogen was tethered to the anions in the melt. The channel's gap, which the barrier for electrons subtracts, is unchecked, as are the density, the permittivity and the bonds.", "properties": {}}, "caveats": ["The barriers rest on the dipoles of the film's faces, which the potential and the assumed amount of hydrogen set, and the standard errors leave that out. The potential feels no long-range field, and nothing keeps a film unpolarised. So a stack's barriers are for the film's middle, between faces whose own can differ by 2 eV. An insulator that is grown on a sheet may meet it quite differently, and its screening of the sheet's gap isn't included.", "A stack has a gap if r²SCAN gives it over 0.3 eV at its one k-point. The others are averaged in, and the mean is unsound if they are the majority.", "By our own rule, a cell is partly crystallised if its cations' strongest Bragg peak is over half a perfect crystal's. Glassy ones have 0.15 to 0.4 of it, and some lie between.", "The hybrid's gaps of these glasses can miss those of real films by about 2 eV either way. Silica's is 9.9 eV against a measured 8.9 (Afanas'ev and Stesmans, 2000).", "The quick quench leaves defects in some films, such as molecules of water, or silicon with under four anions."], "against_photoemission": "This very pair wasn't compared. In the check's HfO₂ on multilayer MoS₂, the barrier for holes is 0.19 eV above the median of 2 series of measurements (whose values span 0.2 eV). Nitrogen moves the valence edge, and this design may miss by another amount.", "this_stack": {"electron_barrier_ev": 2.161, "hole_barrier_ev": 0.063, "r2scan_gap_at_one_k_point_ev": 1.254}, "mean_of_all_stacks": {"electron_barrier_ev": 1.967, "hole_barrier_ev": 0.253, "percent_with_a_gap": 100.0}, "partly_crystallised": false, "strongest_bragg_peak_of_the_cations": 0.29, "closest_pair_across_without_hydrogen": {"atoms": "S–O", "angstrom": 2.67}, "hydrogens_on_no_anion": 0, "oxygens_with_two_or_more_hydrogens": 0, "quench_ps": 13.8, "structure_from_learned_potential": {"lattice_angstrom": [[11.0, 0.0, 0.0], [-5.5, 9.526, 0.0], [0.0, 0.0, 23.559]], "sites_fractional": [["Mo", 0.1089, 0.6461, 0.0628], ["S", 0.7742, 0.3123, 0.9969], ["S", 0.7667, 0.3103, 0.1241], ["Mo", 0.2735, 0.9787, 0.0626], ["S", 0.9423, 0.6485, 0.9968], ["S", 0.9403, 0.6434, 0.129], ["Mo", 0.1073, 0.1448, 0.0647], ["S", 0.775, 0.8134, 0.9986], ["S", 0.775, 0.8122, 0.1308], ["Mo", 0.2754, 0.4796, 0.0633], ["S", 0.9411, 0.1436, 0.9985], ["S", 0.9399, 0.1472, 0.1315], ["Mo", 0.44, 0.8108, 0.0639], ["S", 0.1097, 0.4795, 0.9968], ["S", 0.1096, 0.4805, 0.1281], ["Mo", 0.4409, 0.3129, 0.0624], ["S", 0.1058, 0.9795, 0.9976], ["S", 0.1094, 0.9786, 0.1297], ["Mo", 0.6072, 0.6468, 0.0643], ["S", 0.2719, 0.3111, 0.9976], ["S", 0.2766, 0.3136, 0.129], ["Mo", 0.7742, 0.9785, 0.065], ["S", 0.4416, 0.6459, 0.9978], ["S", 0.4403, 0.645, 0.1304], ["Mo", 0.6025, 0.1415, 0.0606], ["S", 0.2756, 0.8125, 0.9969], ["S", 0.2742, 0.8134, 0.1293], ["Mo", 0.7724, 0.4817, 0.0614], ["S", 0.4377, 0.1447, 0.9955], ["S", 0.4409, 0.1453, 0.128], ["Mo", 0.9417, 0.813, 0.064], ["S", 0.6058, 0.4834, 0.997], ["S", 0.6073, 0.4792, 0.1288], ["Mo", 0.9424, 0.3125, 0.0628], ["S", 0.6075, 0.9734, 0.9979], ["S", 0.605, 0.9801, 0.129], ["Hf", 0.8995, 0.5007, 0.5052], ["Hf", 0.5026, 0.1328, 0.4694], ["O", 0.9278, 0.16, 0.4015], ["N", 0.5096, 0.4799, 0.3579], ["O", 0.3958, 0.7048, 0.4013], ["O", 0.1972, 0.1486, 0.3907], ["O", 0.7033, 0.8493, 0.6998], ["N", 0.6551, 0.076, 0.8754], ["O", 0.902, 0.3446, 0.2152], ["Hf", 0.6112, 0.4179, 0.6861], ["O", 0.7421, 0.8217, 0.8081], ["O", 0.4954, 0.5468, 0.8295], ["N", 0.8782, 0.1668, 0.7583], ["Hf", 0.8638, 0.3048, 0.391], ["O", 0.1375, 0.6285, 0.3779], ["Hf", 0.3104, 0.7189, 0.3208], ["O", 0.8285, 0.3348, 0.5601], ["O", 0.0334, 0.5976, 0.5715], ["O", 0.5402, 0.214, 0.7081], ["Hf", 0.9681, 0.6737, 0.3816], ["Hf", 0.7254, 0.2117, 0.7203], ["O", 0.3687, 0.4524, 0.5838], ["Hf", 0.2552, 0.7248, 0.5997], ["O", 0.4646, 0.2078, 0.3751], ["O", 0.7916, 0.6973, 0.397], ["O", 0.2879, 0.6709, 0.5166], ["O", 0.6068, 0.0627, 0.6466], ["O", 0.1694, 0.1078, 0.5145], ["N", 0.8152, 0.436, 0.6878], ["O", 0.1768, 0.6501, 0.2569], ["Hf", 0.2265, 0.5528, 0.4435], ["O", 0.2785, 0.09, 0.6767], ["O", 0.9234, 0.767, 0.6496], ["O", 0.9401, 0.0607, 0.8466], ["Hf", 0.5243, 0.4448, 0.5418], ["O", 0.5259, 0.3167, 0.6096], ["O", 0.0618, 0.7088, 0.727], ["Hf", 0.1231, 0.8806, 0.6755], ["Hf", 0.3873, 0.3587, 0.4239], ["N", 0.7436, 0.7499, 0.295], ["O", 0.0639, 0.503, 0.7825], ["O", 0.7385, 0.5347, 0.5156], ["Hf", 0.4962, 0.7157, 0.526], ["N", 0.7129, 0.249, 0.3212], ["N", 0.2634, 0.3322, 0.2722], ["Hf", 0.2379, 0.2029, 0.7397], ["Hf", 0.7674, 0.7886, 0.6273], ["N", 0.0676, 0.8685, 0.35], ["O", 0.7763, 0.3401, 0.7955], ["Hf", 0.3639, 0.5165, 0.6592], ["O", 0.8314, 0.999, 0.614], ["O", 0.4111, 0.3869, 0.713], ["O", 0.688, 0.0379, 0.2587], ["N", 0.3154, 0.8434, 0.6829], ["Hf", 0.9898, 0.4938, 0.2697], ["Hf", 0.8921, 0.5585, 0.7713], ["O", 0.6045, 0.0061, 0.7558], ["Hf", 0.5976, 0.6569, 0.7626], ["O", 0.9392, 0.7215, 0.8222], ["Hf", 0.898, 0.9168, 0.3481], ["Hf", 0.7471, 0.9973, 0.4488], ["Hf", 0.4406, 0.1026, 0.6291], ["O", 0.8662, 0.5497, 0.3119], ["O", 0.9235, 0.9514, 0.4415], ["O", 0.5953, 0.4175, 0.2634], ["O", 0.9308, 0.8511, 0.5464], ["Hf", 0.8834, 0.1676, 0.2478], ["O", 0.2013, 0.0551, 0.8122], ["Hf", 0.6066, 0.0305, 0.3357], ["O", 0.6494, 0.781, 0.4586], ["N", 0.1709, 0.5418, 0.6565], ["Hf", 0.2677, 0.0145, 0.3716], ["Hf", 0.9779, 0.9179, 0.8091], ["Hf", 0.9538, 0.4397, 0.632], ["O", 0.8037, 0.449, 0.4149], ["Hf", 0.7474, 0.2866, 0.8791], ["Hf", 0.1203, 0.2576, 0.337], ["O", 0.1361, 0.2582, 0.6836], ["N", 0.6652, 0.1271, 0.4231], ["N", 0.9808, 0.0819, 0.2924], ["O", 0.9449, 0.33, 0.8827], ["O", 0.9959, 0.7148, 0.4699], ["N", 0.4149, 0.6659, 0.7333], ["O", 0.8703, 0.2323, 0.6504], ["O", 0.3904, 0.9312, 0.3303], ["Hf", 0.4622, 0.4926, 0.274], ["Hf", 0.6443, 0.3952, 0.3402], ["O", 0.008, 0.434, 0.4583], ["Hf", 0.5752, 0.6968, 0.3735], ["O", 0.8931, 0.1423, 0.5117], ["N", 0.476, 0.2939, 0.4844], ["O", 0.5417, 0.1112, 0.5499], ["Hf", 0.1262, 0.9134, 0.5194], ["Hf", 0.0611, 0.1654, 0.4669], ["O", 0.5986, 0.5966, 0.6634], ["O", 0.6264, 0.9382, 0.5242], ["Hf", 0.7443, 0.0067, 0.8156], ["N", 0.0285, 0.9881, 0.7273], ["O", 0.2056, 0.3134, 0.8015], ["Hf", 0.2176, 0.6524, 0.7304], ["N", 0.2301, 0.9077, 0.589], ["N", 0.1941, 0.3592, 0.4231], ["N", 0.4541, 0.668, 0.2971], ["O", 0.6339, 0.3769, 0.8878], ["O", 0.6543, 0.683, 0.5565], ["Hf", 0.03, 0.3137, 0.8122], ["O", 0.2978, 0.9745, 0.4516], ["N", 0.4518, 0.7367, 0.6126], ["N", 0.9978, 0.3469, 0.3183], ["Hf", 0.9414, 0.0986, 0.6875], ["Hf", 0.5164, 0.8599, 0.6884], ["O", 0.7028, 0.5479, 0.7568], ["Hf", 0.8002, 0.7341, 0.4855], ["Hf", 0.743, 0.1142, 0.5742], ["N", 0.4443, 0.5311, 0.4757], ["N", 0.6982, 0.9189, 0.3645], ["H", 0.7185, 0.7914, 0.2614], ["H", 0.7776, 0.6853, 0.2799], ["H", 0.733, 0.2698, 0.2789], ["H", 0.2349, 0.2678, 0.2377], ["H", 0.251, 0.0944, 0.8473], ["H", 0.5966, 0.4341, 0.8736], ["H", 0.3966, 0.4766, 0.8277], ["H", 0.5497, 0.0153, 0.8819]]}, "structure_after_r2scan": {"lattice_angstrom": [[11.0, 0.0, 0.0], [-5.5, 9.526, 0.0], [0.0, 0.0, 23.559]], "sites_fractional": [["Mo", 0.0644, 0.6328, 0.0604], ["S", 0.7328, 0.2987, 0.9952], ["S", 0.7287, 0.2972, 0.1259], ["Mo", 0.2306, 0.9656, 0.0607], ["S", 0.8964, 0.6322, 0.9945], ["S", 0.8974, 0.6309, 0.1277], ["Mo", 0.0633, 0.1312, 0.0614], ["S", 0.7307, 0.7999, 0.9954], ["S", 0.7309, 0.7984, 0.1283], ["Mo", 0.2325, 0.4661, 0.06], ["S", 0.8964, 0.1305, 0.9956], ["S", 0.8977, 0.1329, 0.129], ["Mo", 0.3966, 0.7979, 0.0615], ["S", 0.0655, 0.4663, 0.9944], ["S", 0.0689, 0.4686, 0.1253], ["Mo", 0.3974, 0.2986, 0.0607], ["S", 0.0629, 0.9649, 0.9947], ["S", 0.0645, 0.965, 0.1275], ["Mo", 0.5639, 0.6327, 0.0617], ["S", 0.2299, 0.297, 0.9941], ["S", 0.2309, 0.2989, 0.1267], ["Mo", 0.73, 0.9653, 0.0624], ["S", 0.3991, 0.6334, 0.9944], ["S", 0.3965, 0.6312, 0.1279], ["Mo", 0.5624, 0.13, 0.0604], ["S", 0.2312, 0.7991, 0.9943], ["S", 0.2299, 0.7992, 0.1272], ["Mo", 0.7299, 0.4658, 0.0609], ["S", 0.3968, 0.1318, 0.994], ["S", 0.3974, 0.1318, 0.1271], ["Mo", 0.8971, 0.7984, 0.0614], ["S", 0.5637, 0.4674, 0.9953], ["S", 0.5627, 0.4652, 0.1279], ["Mo", 0.8993, 0.2992, 0.0613], ["S", 0.5632, 0.9624, 0.9956], ["S", 0.5617, 0.9648, 0.128], ["Hf", 0.9078, 0.5105, 0.5045], ["Hf", 0.5204, 0.1462, 0.471], ["O", 0.9463, 0.1681, 0.402], ["N", 0.5295, 0.4852, 0.3624], ["O", 0.411, 0.7008, 0.3985], ["O", 0.2239, 0.1643, 0.3903], ["O", 0.678, 0.7808, 0.694], ["N", 0.6472, 0.0715, 0.8709], ["O", 0.9113, 0.3484, 0.2169], ["Hf", 0.6205, 0.4124, 0.6848], ["O", 0.7413, 0.8217, 0.8062], ["O", 0.5013, 0.534, 0.8388], ["N", 0.8972, 0.1741, 0.7589], ["Hf", 0.893, 0.3208, 0.3937], ["O", 0.1539, 0.6405, 0.378], ["Hf", 0.3262, 0.7203, 0.3194], ["O", 0.8337, 0.3409, 0.5588], ["O", 0.0439, 0.6048, 0.5705], ["O", 0.5551, 0.208, 0.7097], ["Hf", 0.9881, 0.6877, 0.3811], ["Hf", 0.7381, 0.2093, 0.7187], ["O", 0.3669, 0.426, 0.5927], ["Hf", 0.2611, 0.7256, 0.5984], ["O", 0.4955, 0.1967, 0.3724], ["O", 0.8092, 0.7115, 0.3945], ["O", 0.301, 0.6953, 0.5136], ["O", 0.6203, 0.0576, 0.6463], ["O", 0.1848, 0.1143, 0.5148], ["N", 0.8268, 0.4366, 0.69], ["O", 0.1934, 0.6564, 0.2549], ["Hf", 0.2418, 0.563, 0.444], ["O", 0.2957, 0.0966, 0.6827], ["O", 0.954, 0.7732, 0.6497], ["O", 0.9486, 0.0525, 0.8489], ["Hf", 0.5435, 0.4596, 0.5519], ["O", 0.5245, 0.2986, 0.6109], ["O", 0.0792, 0.7263, 0.736], ["Hf", 0.1444, 0.8887, 0.6789], ["Hf", 0.4055, 0.3793, 0.4315], ["N", 0.7643, 0.7676, 0.2933], ["O", 0.0723, 0.5084, 0.7857], ["O", 0.7529, 0.5512, 0.515], ["Hf", 0.5081, 0.7314, 0.5242], ["N", 0.751, 0.2622, 0.3203], ["N", 0.2866, 0.3313, 0.2706], ["Hf", 0.2572, 0.2075, 0.7444], ["Hf", 0.791, 0.7821, 0.6238], ["N", 0.0844, 0.8827, 0.3493], ["O", 0.7827, 0.3428, 0.7953], ["Hf", 0.3358, 0.489, 0.6626], ["O", 0.8372, 0.995, 0.623], ["O", 0.4333, 0.4039, 0.7177], ["O", 0.6761, 0.0406, 0.2596], ["N", 0.3293, 0.8443, 0.6824], ["Hf", 0.0066, 0.5037, 0.2701], ["Hf", 0.8977, 0.5615, 0.7707], ["O", 0.631, 0.9955, 0.7513], ["Hf", 0.5909, 0.6443, 0.7689], ["O", 0.9311, 0.7158, 0.8248], ["Hf", 0.9206, 0.9336, 0.3476], ["Hf", 0.7625, 0.0073, 0.4478], ["Hf", 0.4511, 0.0947, 0.6301], ["O", 0.8872, 0.5617, 0.3131], ["O", 0.9383, 0.961, 0.4422], ["O", 0.6201, 0.4201, 0.2688], ["O", 0.9452, 0.8585, 0.5475], ["Hf", 0.8753, 0.1806, 0.2615], ["O", 0.2112, 0.0519, 0.8137], ["Hf", 0.6114, 0.0469, 0.3387], ["O", 0.6588, 0.7874, 0.4538], ["N", 0.169, 0.5439, 0.6582], ["Hf", 0.2857, 0.0234, 0.3726], ["Hf", 0.9846, 0.9155, 0.8088], ["Hf", 0.9578, 0.4454, 0.6302], ["O", 0.8213, 0.4613, 0.4156], ["Hf", 0.7391, 0.2811, 0.8766], ["Hf", 0.1443, 0.2696, 0.3359], ["O", 0.1663, 0.2803, 0.6853], ["N", 0.6914, 0.1471, 0.427], ["N", 0.9938, 0.0979, 0.293], ["O", 0.933, 0.3102, 0.8826], ["O", 0.0107, 0.7261, 0.4696], ["N", 0.4134, 0.6555, 0.7351], ["O", 0.8862, 0.2404, 0.6494], ["O", 0.3967, 0.9286, 0.3311], ["Hf", 0.4833, 0.4901, 0.2766], ["Hf", 0.6631, 0.3999, 0.3475], ["O", 0.0243, 0.4458, 0.4606], ["Hf", 0.6014, 0.7145, 0.3678], ["O", 0.9126, 0.1505, 0.5152], ["N", 0.5052, 0.3138, 0.4862], ["O", 0.5548, 0.1115, 0.5507], ["Hf", 0.1422, 0.9203, 0.5203], ["Hf", 0.0771, 0.1749, 0.4683], ["O", 0.6536, 0.5639, 0.6314], ["O", 0.6466, 0.9495, 0.5234], ["Hf", 0.7585, 0.0107, 0.8173], ["N", 0.042, 0.0014, 0.7285], ["O", 0.213, 0.3118, 0.8048], ["Hf", 0.2263, 0.6589, 0.7316], ["N", 0.2463, 0.9172, 0.591], ["N", 0.2079, 0.3684, 0.4242], ["N", 0.4677, 0.6635, 0.2949], ["O", 0.615, 0.3598, 0.8852], ["O", 0.6725, 0.7101, 0.5516], ["Hf", 0.04, 0.321, 0.8143], ["O", 0.3125, 0.9862, 0.4534], ["N", 0.4496, 0.724, 0.6102], ["N", 0.0284, 0.3685, 0.3212], ["Hf", 0.9684, 0.1174, 0.6867], ["Hf", 0.5293, 0.8455, 0.6847], ["O", 0.7111, 0.5567, 0.7517], ["Hf", 0.8144, 0.7485, 0.4835], ["Hf", 0.7552, 0.1203, 0.5738], ["N", 0.4436, 0.5353, 0.4868], ["N", 0.7101, 0.9371, 0.3631], ["H", 0.7375, 0.8055, 0.259], ["H", 0.7972, 0.7008, 0.2796], ["H", 0.7388, 0.2874, 0.2796], ["H", 0.259, 0.2505, 0.2429], ["H", 0.2553, 0.0917, 0.8496], ["H", 0.5874, 0.4283, 0.8744], ["H", 0.4021, 0.4652, 0.8391], ["H", 0.5405, 0.0121, 0.8691]]}, "definitions": "The barrier for holes is the channel's valence edge less the insulator's, and that for electrons is the insulator's conduction edge less the channel's. By our own rule, the glass's valence edge passes over one filled level for every 20 anions, which in oxides usually puts it 0.2 to 0.7 eV under the highest, and with nitrogen can put it further. Its conduction edge passes over up to as many empty levels that are spread over fewer than ten atoms.", "run_times": ["r²SCAN and HSE06 on the channel in our DFT code, 2 runs (3 to 12 atoms): 8 to 30 s each on 16 vCPUs (AMD EPYC, Intel Xeon).", "melt, quench and vibrations of the glass with PET-MAD, 6 runs (104 atoms): 945 to 2,884 s each on 4 vCPUs (AMD EPYC, Intel Xeon).", "r²SCAN relaxation of the glass in our DFT code, 6 runs (104 atoms): 218 to 362 s each on 16 vCPUs (AMD EPYC, Intel Xeon).", "levels of the glass in our DFT code, once with HSE06 and twice with dielectric-dependent PBE0, 6 runs (104 atoms): 527 to 971 s each on 16 vCPUs (AMD EPYC, Intel Xeon).", "melt and quench of the film with PET-MAD, 16 runs (124 atoms): 1,357 to 2,282 s each on 4 vCPUs (AMD EPYC).", "relaxation of the sheet on the film with PET-MAD and D3, 16 runs (160 atoms): 443 to 785 s each on 4 vCPUs (AMD EPYC).", "r²SCAN+rVV10 relaxation of the stack in our DFT code, 16 runs (160 atoms): 95 to 432 s each on 16 vCPUs (AMD EPYC, Intel Xeon)."]}